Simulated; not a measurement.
{"subject": "Segregation of Al to the coincidence interface of Mo(110) with Ru(0001)", "series": ["Guests at the coincidence interface of Mo(110) with Ru(0001), in which the guest changes", "Al at the interfaces of Mo (bcc), in which the other material or the faces that meet changes"], "method": "Plane-wave PAW r²SCAN, at a cutoff of 450 eV, with no spin–orbit coupling, zero-point energy or entropy. The periodic cell has 154 sites and one guest for every 1.05 nm² of the interface, 9.5 Å from its images. Its size is fixed, and its second interface, whose atoms are held, is 13.3 Å away across the Mo. The learned potential PET-MAD proposed forms at the interface from 33 starts. r²SCAN relaxed 7 of those forms, mostly the likeliest to be lowest. The perfect crystal, in a cell of 128 sites, was searched likewise. The starts had the guest both on sites and in holes, and an atom that it replaces goes to the perfect crystal. A guest beside a vacancy wasn't tried, and a large one may lie lower there. Nor was it tried on the sites of the Ru or inside that, where it may lie lower. Relaxations ran to 0.015 eV/Å, looser than the program's default, on 4 k-points with a Gaussian smearing of 0.25 eV. Each energy is a single point on 24 k-points, at a smearing of 0.15 eV, with a search for lower electronic states, extrapolated to no smearing. In those the program solves a few k-points and interpolates to the rest, which isn't its default, and the search's trials take a coarser mesh. The other cells' meshes are about as dense. The other methods are such single points on r²SCAN's lowest structures, scaled to their own volume of Mo: PBEsol (360 eV, lengths × 0.9932) and RPBE (360 eV, lengths × 1.008). Neighbours are an element's atoms up to 1.25 times as far as its nearest. A segregation energy is a form's energy less that of the guest's lowest form in the perfect crystal, so a negative one means that the interface binds it. Whether the guest would dissolve or precipitate isn't tested.", "known_errors": "In our tests on 6 cases at interfaces, twice the area moved the lowest segregation energy by 0.04 eV on average (8% of the mean size, and at most 0.11 eV), and the change in the work of separation by 0.07 eV on average (8% of the mean size, and at most 0.18 eV). Harder searches on other potentials found a form over 0.05 eV lower, in the bulk or at the interface, in none of 20 random cases, and on the faces in 4 of 20. None of those tests had a compound wire or SiO2. ", "lab_check": "Too few measurements could be compared to pass or fail our segregation energies at interfaces. Against the only one, a loosely measured enthalpy at Al's interface with Al₂O₃, r²SCAN bound the guest too weakly, by 57% of the measured size.", "clean_interface": {"method": "r²SCAN", "surface_cells_of_wire_and_partner": [15, 16], "angle_between_their_shortest_lattice_vectors_deg": 24.7, "wire_strain_percent": 0, "partner_principal_strains_percent": [3.0, 0.9], "wire_thickness_A": 13.3, "partner_thickness_A": 8.6, "wire_atoms_in_a_full_layer": 15, "wire_atoms_added_at_the_interface": 0, "wires_outer_layers": [{"atoms": 15, "spacing_from_the_partners_first_layer_A": 2.27}], "pairs_across_the_interface": {"Mo-Ru": {"shortest_A": 2.43, "within_3.6_A": {"pairs_per_nm2": 51.3, "mean_A": 2.94}}}, "work_of_separation_J_m2": 4.95, "work_of_parting_one_layer_within_the_wire_J_m2": 5.99, "found_by": "learned potentials' searches over translations and the number of the wire's atoms, with the lowest forms relaxed in r²SCAN. The orientation and termination were chosen, and the interface was kept sharp."}, "in_the_perfect_crystal": [{"form": "in place of Mo", "r²SCAN": {"site_without_the_guest": {"neighbours": "14 Mo at a mean 2.91 Å", "Voronoi_volume_A3": 15.6}, "guest_to_neighbours_A": {"Mo": [2.76, 2.76, 2.76, 2.76, 2.76, 2.76, 2.76, 2.76, 3.11, 3.11, 3.11, 3.11, 3.11, 3.11]}, "guest_Voronoi_volume_A3": 15.9, "largest_move_of_the_host_A": 0.04, "guest_Bader_charge_e": 1.03}}], "at_the_interface": [{"form": "in place of Mo, 1.2 Å from the plane", "such_places_per_nm2": 0.95, "r²SCAN": {"site_without_the_guest": {"neighbours": "3 Ru at a mean 2.78 Å and 10 Mo at a mean 2.89 Å", "Voronoi_volume_A3": 15.6}, "guest_to_neighbours_A": {"Ru": [2.52, 2.87, 2.87], "Mo": [2.7, 2.78, 2.78, 2.79, 2.81, 2.81, 2.93, 3.1, 3.1, 3.21]}, "guest_Voronoi_volume_A3": 15.7, "largest_move_of_the_host_A": 0.05, "guest_Bader_charge_e": 1.33, "segregation_energy_eV": -0.25}}, {"form": "in place of Mo, 1.1 Å from the plane", "such_places_per_nm2": 1.9, "r²SCAN": {"site_without_the_guest": {"neighbours": "1 Ru at a mean 2.43 Å and 10 Mo at a mean 2.90 Å", "Voronoi_volume_A3": 15.9}, "guest_to_neighbours_A": {"Ru": [2.48], "Mo": [2.64, 2.69, 2.73, 2.76, 2.79, 2.81, 2.99, 3.03, 3.05, 3.15]}, "guest_Voronoi_volume_A3": 15.9, "largest_move_of_the_host_A": 0.08, "guest_Bader_charge_e": 1.22, "segregation_energy_eV": -0.25}}, {"form": "in place of Mo, 1.1 Å from the plane (the roomiest site)", "such_places_per_nm2": 0.95, "r²SCAN": {"site_without_the_guest": {"neighbours": "1 Ru at a mean 2.43 Å and 10 Mo at a mean 2.90 Å", "Voronoi_volume_A3": 15.9}, "guest_to_neighbours_A": {"Ru": [2.46], "Mo": [2.63, 2.72, 2.74, 2.74, 2.81, 2.81, 2.99, 3.03, 3.03, 3.21]}, "guest_Voronoi_volume_A3": 15.9, "largest_move_of_the_host_A": 0.07, "guest_Bader_charge_e": 1.25, "segregation_energy_eV": -0.19}}, {"form": "in place of Mo, 1.1 Å from the plane", "such_places_per_nm2": 1.9, "r²SCAN": {"site_without_the_guest": {"neighbours": "3 Ru at a mean 2.82 Å and 10 Mo at a mean 2.91 Å", "Voronoi_volume_A3": 15.8}, "guest_to_neighbours_A": {"Ru": [2.57, 2.68, 3.16], "Mo": [2.74, 2.74, 2.76, 2.78, 2.86, 2.86, 3.03, 3.12, 3.13, 3.15]}, "guest_Voronoi_volume_A3": 15.9, "largest_move_of_the_host_A": 0.05, "guest_Bader_charge_e": 1.3, "segregation_energy_eV": -0.18}}, {"form": "in place of Mo, 1.1 Å from the plane (the tightest site)", "such_places_per_nm2": 1.9, "r²SCAN": {"site_without_the_guest": {"neighbours": "3 Ru at a mean 2.77 Å and 10 Mo at a mean 2.89 Å", "Voronoi_volume_A3": 15.3}, "guest_to_neighbours_A": {"Ru": [2.57, 2.74, 2.85], "Mo": [2.71, 2.72, 2.73, 2.74, 2.77, 2.79, 3.08, 3.16, 3.18, 3.2]}, "guest_Voronoi_volume_A3": 15.5, "largest_move_of_the_host_A": 0.08, "guest_Bader_charge_e": 1.34, "segregation_energy_eV": -0.16}}, {"form": "in place of Mo, 1.1 Å from the plane", "such_places_per_nm2": 1.9, "r²SCAN": {"site_without_the_guest": {"neighbours": "3 Ru at a mean 2.82 Å and 10 Mo at a mean 2.90 Å", "Voronoi_volume_A3": 15.6}, "guest_to_neighbours_A": {"Ru": [2.5, 2.89, 3.0], "Mo": [2.71, 2.72, 2.74, 2.75, 2.76, 2.8, 3.04, 3.14, 3.19, 3.21]}, "guest_Voronoi_volume_A3": 15.8, "largest_move_of_the_host_A": 0.06, "guest_Bader_charge_e": 1.29, "segregation_energy_eV": -0.14}}], "lowest_form": {"segregation_energy_eV": {"r²SCAN": -0.25, "PBEsol": -0.22, "RPBE": -0.24}, "agreement": "The methods agree on the sign. In r²SCAN, PBEsol and RPBE the interface binds the guest. They span 0.03 eV, or 12% of the largest."}, "cohesion": {"method": "The cell is parted between its two materials by 13 Å of vacuum, with a dipole correction, and relaxed. The change in the work of separation is the guest's energy on the faces less that in its lowest form at the interface (Rice and Wang's measure), so a positive one strengthens it and a negative one embrittles it. This is ideal brittle parting, with no plasticity, and it matters only as far as the guest gathers there. r²SCAN relaxed 3 of the potential's forms on the faces. The two materials stay joined at the cell's second interface.", "lab_check": "This sort missed its lab check, of the sign of a guest's effect on adhesion. With the guest in the lowest form that counted on either face, r²SCAN (in some cases r²SCAN+rVV10) had the right sign in 12 of 13 cases where it lowers a measured adhesion, and in 6 of 11 where it raises one (3 of 11 before we found values on oxides' faces unsound, and stopped counting them). With the guest kept on the wire's face those were 9 of 13 and 9 of 11. Most of the measurements are loose, and a bare face can be far more reactive than a real one.", "with_the_guest_on_the_face_of_the_wire": {"form": "in place of Mo, in the outermost plane of the face of Mo", "r²SCAN": {"site_without_the_guest": {"neighbours": "10 Mo at a mean 2.87 Å"}, "guest_to_neighbours_A": {"Mo": [2.78, 2.78, 2.78, 2.78, 2.8, 2.8, 3.11, 3.11, 3.13, 3.13]}, "largest_move_of_the_host_A": 0.06, "guest_Bader_charge_e": 0.59, "change_in_work_function_eV": -0.01, "segregation_energy_eV": -0.8}, "change_in_work_of_separation_eV_per_guest": {"r²SCAN": -0.55, "PBEsol": -0.58, "RPBE": -0.5}, "at_this_coverage": {"r²SCAN": {"J_m2": -0.08, "percent_of_the_clean_work": -1.7}}, "agreement": "The methods agree on the sign. In r²SCAN, PBEsol and RPBE it lowers the work of separation of the interface. They span 0.08 eV, or 14% of the largest."}, "with_the_guest_on_the_face_of_the_other_material": {"form": "added, 1.8 Å beyond the outermost plane of the face of Ru", "r²SCAN": {"guest_to_neighbours_A": {"Ru": [2.46, 2.46, 2.47]}, "largest_move_of_the_host_A": 0.12, "guest_Bader_charge_e": 1.14, "change_in_work_function_eV": -0.23, "segregation_energy_eV": -0.1}, "change_in_work_of_separation_eV_per_guest": {"r²SCAN": 0.15, "PBEsol": 0.08, "RPBE": 0.22}, "at_this_coverage": {"r²SCAN": {"J_m2": 0.02, "percent_of_the_clean_work": 0.5}}, "agreement": "The methods agree on the sign. In r²SCAN, PBEsol and RPBE it raises the work of this parting, which isn't the easiest. They span 0.14 eV, or 64% of the largest."}}, "structure": {"about": "The lowest form at the interface, relaxed in r²SCAN, in Å, from the guest outwards. The interface is normal to z.", "cell": [[-5.457, -7.718, 0.0], [11.824, -2.573, 0.0], [-0.055, -0.078, 21.991]], "atoms": "Al 0.00 0.00 0.00; Ru 0.72 1.02 2.19; Mo -0.86 -1.23 -2.25; Mo 0.98 -2.60 0.00; Mo -2.78 0.06 0.00; Mo 0.96 1.37 -2.23; Mo -0.82 2.69 0.00; Mo 2.81 0.12 0.00; Ru 0.39 -1.72 2.27; Ru -1.75 -0.20 2.26; Mo -1.69 -2.39 0.01; Mo 1.84 -1.20 -2.19; Mo -1.74 1.34 -2.19; Mo 1.85 2.62 0.03; Ru 2.95 -0.73 2.32; Ru -1.68 2.54 2.31; Ru -2.15 -3.03 2.30; Mo 0.04 -3.80 -2.22; Mo -3.60 -1.22 -2.22; Ru 3.20 2.01 2.27; Ru 0.82 3.69 2.27; Mo 3.68 -2.46 0.01; Mo -3.55 2.65 0.01; Mo 0.04 0.06 -4.45; Mo 0.04 3.93 -2.21; Mo 3.69 1.35 -2.21; Ru 1.35 -0.47 4.36; Ru -0.90 1.12 4.36; Ru -1.17 -1.66 4.36; Ru 2.72 -3.47 2.17; Ru -4.18 1.41 2.17; Ru 0.27 -4.49 2.26; Ru -4.33 -1.24 2.26; Mo -2.67 -3.78 -2.21; Mo -4.51 -2.53 0.03; Ru 1.60 2.26 4.39; Mo -2.69 0.06 -4.45; Mo 0.95 -2.51 -4.45; Mo 2.77 -3.80 -2.23; Mo -4.51 1.35 -2.23; Mo 2.77 0.06 -4.44; Mo -0.87 2.64 -4.44; Mo -2.69 3.92 -2.24; Mo 4.59 -1.23 -2.24; Mo 4.57 2.62 0.03; Mo -1.78 -2.51 -4.44; Mo -5.43 0.03 -0.01; Mo 1.87 2.64 -4.43; Mo 5.52 -0.04 0.00; Ru 1.14 -3.17 4.37; Ru -3.37 0.02 4.37; Ru 3.85 0.61 4.41; Ru -0.72 3.84 4.41; Ru 5.41 0.60 2.34; Ru 3.63 -2.14 4.43; Ru -3.23 2.71 4.43; Mo 3.67 -2.51 -4.44; Mo -3.59 2.63 -4.44; Ru -3.69 -2.74 4.39; Ru 0.70 0.99 6.43; Ru 0.42 -1.75 6.47; Ru -1.80 -0.18 6.47; Mo -4.50 -2.51 -4.44; Mo -6.33 -1.23 -2.22; Mo -0.86 -1.22 -6.68; Mo 0.95 1.35 -6.67; Ru 4.10 3.33 4.39; Mo 4.59 2.63 -4.44; Mo 6.41 1.34 -2.22; Ru -6.60 0.31 2.30; Mo -5.42 0.06 -4.45; Mo 1.86 -1.23 -6.67; Mo -1.78 1.35 -6.68; Mo 5.50 0.06 -4.45; Ru 2.92 -0.68 6.49; Ru -1.62 2.53 6.49; Ru -2.09 -2.95 6.45; Ru -5.89 -1.08 4.41; Ru -6.70 -2.41 2.34; Ru 3.18 2.05 6.48; Ru 0.87 3.68 6.47; Ru 6.12 -0.94 4.39; Mo 0.04 -3.79 -6.67; Mo -3.59 -1.23 -6.67; Mo 0.05 3.92 -6.67; Mo 3.68 1.35 -6.67; Mo 7.29 2.61 -0.01; Mo -7.33 -2.53 0.00; Ru 2.71 -3.41 6.46; Ru -4.13 1.42 6.46; Ru 0.22 -4.45 6.44; Ru -4.27 -1.28 6.44; Ru 6.39 1.81 4.41; Mo -2.68 -3.79 -6.68; Mo -4.51 1.34 -6.68; Mo 2.77 -3.80 -6.68; Mo 4.59 -1.23 -6.67; Mo -2.69 3.92 -6.67; Ru 7.94 1.60 2.30; Ru 5.47 0.51 6.49; Ru 5.20 -2.23 6.49; Ru -3.84 4.16 6.49; Ru 1.34 -0.44 8.57; Ru -0.86 1.12 8.57; Ru -1.20 -1.70 8.53; Mo -7.24 -2.51 -4.45; Mo 0.05 0.07 -8.87; Mo 7.32 2.63 -4.45; Ru 1.64 2.32 8.70; Ru 1.13 -3.13 8.63; Ru -3.33 0.02 8.63; Mo -6.33 -1.23 -6.68; Mo 0.95 -2.51 -8.91; Mo -2.69 0.06 -8.91; Mo 2.77 0.07 -8.89; Mo -0.86 2.63 -8.89; Mo 6.41 1.34 -6.68; Mo -1.77 -2.50 -8.90; Ru 3.93 0.53 8.57; Ru -0.82 3.88 8.57; Mo 1.86 2.64 -8.89; Ru 3.61 -2.14 8.67; Ru -3.22 2.69 8.67; Ru -6.80 -2.38 6.49; Ru -3.65 -2.76 8.58; Ru -8.39 -2.26 4.39; Mo 3.68 -2.52 -8.90; Mo -3.60 2.63 -8.90; Ru 4.07 3.36 8.58; Mo -4.51 -2.50 -8.91; Mo 4.60 2.64 -8.91; Ru -5.79 -1.05 8.54; Mo -5.42 0.05 -8.90; Mo 5.50 0.06 -8.89; Ru 6.08 -0.92 8.59; Ru 6.40 1.91 8.54; Mo 0.87 1.24 10.87; Mo -0.86 -1.21 10.87; Mo 1.82 -1.32 10.87; Mo -1.86 1.28 10.87; Mo -0.01 -3.90 10.84; Mo -3.67 -1.31 10.84; Mo 3.60 1.35 10.87; Mo 0.08 3.84 10.87; Mo -7.24 -2.52 -8.89; Mo 7.31 2.63 -8.90; Mo 2.70 -3.86 10.85; Mo -4.54 1.26 10.85; Mo -2.72 -3.84 10.87; Mo 4.55 -1.28 10.88; Mo -2.72 3.86 10.88; Ru -8.35 -2.29 8.59; Mo 6.33 1.17 10.85; Mo -6.46 -1.36 10.85"}, "run_times": ["relaxations with the learned potential PET-MAD, which propose the guest's sites, 3 runs (128 to 154 atoms): 102 to 206 s each on 16 vCPUs (AMD EPYC, Intel Xeon).", "r²SCAN relaxation, 13 runs (128 to 154 atoms): 158 to 941 s each on 8 vCPUs (AMD EPYC, Intel Xeon).", "r²SCAN single point, with a search for lower electronic states, in the DFT code, 8 runs (128 to 154 atoms): 340 to 2,023 s each on 16 vCPUs (AMD EPYC, Intel Xeon).", "r²SCAN single point, with a search for lower electronic states, in the DFT code, 2 runs (128 to 154 atoms): 37 to 91 s each on one H200.", "PBEsol stresses of the perfect crystal, for its lattice, in the DFT code (1 atoms): 5 s on 16 vCPUs (AMD EPYC).", "PBEsol single point, with a search for lower electronic states, in the DFT code, 3 runs (128 to 154 atoms): 605 to 824 s each on 16 vCPUs (AMD EPYC, Intel Xeon).", "PBEsol single point, with a search for lower electronic states, in the DFT code (128 atoms): 25 s on one H200.", "RPBE stresses of the perfect crystal, for its lattice, in the DFT code (1 atoms): 4 s on 16 vCPUs (AMD EPYC).", "RPBE single point, with a search for lower electronic states, in the DFT code, 3 runs (128 to 154 atoms): 334 to 1,498 s each on 16 vCPUs (Intel Xeon).", "RPBE single point, with a search for lower electronic states, in the DFT code (128 atoms): 15 s on one H200.", "r²SCAN relaxation (154 atoms): 15 s on one H200.", "r²SCAN relaxation, 3 runs (154 to 155 atoms): 356 to 679 s each on 16 vCPUs (AMD EPYC, Intel Xeon).", "r²SCAN relaxation (154 atoms): 20 s on one H100.", "r²SCAN single point, with a search for lower electronic states, in the DFT code, 2 runs (154 to 155 atoms): 98 to 128 s each on one H100.", "PBEsol single point, with a search for lower electronic states, in the DFT code, 3 runs (154 to 155 atoms): 36 to 50 s each on one H100.", "RPBE single point, with a search for lower electronic states, in the DFT code, 3 runs (154 to 155 atoms): 38 to 42 s each on one H100."]}